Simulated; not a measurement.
{"formula": "Sr2IrPd3Sn4", "space_group": "P-4m2", "property": "electric field gradients and quadrupole couplings", "method": {"name": "r²SCAN", "program": "our DFT code", "known_error": "These runs use's own PAW data, which differ from the ground state's."}, "notes": ["The gradients are for atoms at rest. Vzz is the tensor's principal value of largest size. A coupling is the size of eQVzz/h, for the isotope's tabulated quadrupole moment Q (Stone, IAEA, INDC(NDS)-0833, 2021). A site's number counts its element's sites in the structure's order.", "Spin–orbit coupling is left out, which can move the gradients at and beside Ir and Sn. In our tests it moved some heavy elements' by next to nothing, and Bi's in Bi₂Se₃ by over half."], "caution": "Some of these results are doubtful; see the notes after them.", "structure": {"cell": {"a": 4.541, "c": 11.115}, "sites": [["Sr", "2g", 0, 0.5, 0.2455], ["Ir", "1a", 0, 0, 0], ["Pd", "1b", 0.5, 0.5, 0], ["Pd", "2g", 0, 0.5, 0.6357], ["Sn", "1c", 0.5, 0.5, 0.5], ["Sn", "1d", 0, 0, 0.5], ["Sn", "2g", 0, 0.5, 0.8766]], "relaxed_in": "r²SCAN", "starting_structure": "a calculated one from the Alexandria database"}, "values": {"sites": {"Sr": {"Vzz_1e21_V_per_m2": -0.95, "asymmetry": 0.58, "isotope": "87Sr", "quadrupole_coupling_size_MHz": 7.03, "highest_NQR_line_MHz": 1.14}, "Ir": {"Vzz_1e21_V_per_m2": -3.75, "asymmetry": 0.0, "Vzz_axis": "along c", "isotope": "191Ir", "quadrupole_coupling_size_MHz": 74.0, "highest_NQR_line_MHz": 37.0}, "Pd1": {"Vzz_1e21_V_per_m2": 5.23, "asymmetry": 0.0, "isotope": "105Pd", "quadrupole_coupling_size_MHz": 83.5, "highest_NQR_line_MHz": 25.0}, "Pd2": {"Vzz_1e21_V_per_m2": -3.01, "asymmetry": 0.03, "isotope": "105Pd", "quadrupole_coupling_size_MHz": 48.1, "highest_NQR_line_MHz": 14.4}, "Sn1": {"Vzz_1e21_V_per_m2": -15.7, "asymmetry": 0.0}, "Sn2": {"Vzz_1e21_V_per_m2": -16.0, "asymmetry": 0.0}, "Sn3": {"Vzz_1e21_V_per_m2": 8.19, "asymmetry": 0.05}}}, "ground_state": {"method": "r²SCAN", "program": "our DFT code", "energy_above_hull_meV_per_atom": 18, "magnetic_order": "none"}, "notes_on_the_results": {"notes": ["At Ir, a coarser mesh of k-points changes the gradient by 6%.", "By Löwdin's projections in our DFT code, Ir's d orbitals hold 8.21 electrons, and dxy + dx²−y² − (dxz + dyz)/2 − dz² is −0.20, with z along the axis of Vzz. These counts move charge from anions to cations, so they compare only between sites with like neighbours, and to about 0.03 electron. A positive imbalance makes Vzz more positive, but uneven p orbitals, which aren't counted, often outweigh it.", "The gradient at Pd1 and Pd2 is what is left of large parts that cancel. In our repeats of gradients over 0.3 × 10²¹ V/m² that passed our other checks, our DFT code's and VASP's sizes differed by over a quarter at 3 of 36 sites of Pd.", "The gradient at Ir is less sure than the known error says.", "At Sr, Pd1, Pd2, Sn1, Sn2 and Sn3, a coarser mesh of k-points may change the gradient by up to a quarter, or by 0.04 × 10²¹ V/m² where it is small."]}, "run_times": {"this_property": ["Our DFT code, r²SCAN single point with electric field gradients (10 atoms, 1,620 k-points): 2.9 min on 4 vCPUs (Intel Xeon).", "Our DFT code, r²SCAN single point with electric field gradients on a coarser k-mesh as a check (10 atoms, 784 k-points): 43 s on 4 vCPUs (Intel Xeon).", "Our DFT code, r²SCAN single point (10 atoms, 384 k-points): 42 s on 4 vCPUs (AMD EPYC).", "Together these used 17 vCPU-minutes."]}}